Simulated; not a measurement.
{"formula": "BaMgMnF7", "space_group": "P2_1/c", "property": "effective masses", "method": {"name": "r²SCAN+U without spin–orbit coupling or phonons, as the bare bands' conductivity masses, averaged over each edge's carriers at 300 K", "program": "The DFT code and BoltzTraP2 26.3.1"}, "notes": ["A carrier's mass is the harmonic mean over directions.", "The distance to the next band is the least at one k-point, among the states within 0.1 eV of the edge.", "A density-of-states mass is that of one band with both spins which would hold as many carriers.", "The moments are held in their order, which a real crystal may have lost at 300 K. Another order, even of nearly the same energy, can halve or double a heavy mass.", "Values are capped at 50 mₑ. A heavier mass is only rough, and the interpolation's noise can make it far too light.", "These masses can depend strongly on the U, and with the same U two codes differed by a quarter in one of our tests. Real carriers in such a crystal may hop as small polarons, which are left out.", "Coordinates of k are in the reciprocal axes of the conventional cell.", "The remaining notes are on the crystal's structure and ground state.", "In our tests on five chlorides and bromides, the gap in r²SCAN with a U was up to 1.5 eV too narrow. We have tested no fluoride, whose gap may be several eV too narrow.", "r²SCAN+U can choose the wrong magnetic order, or give one to a crystal that really has none."], "caution": "Some of these results are doubtful; see the notes after them.", "values": {"electron_mass_mₑ": 12, "electron_masses_by_direction_mₑ": {"along [101]": 5.4, "along b": 18, "at 27° from a": "over 50"}, "electron_density_of_states_mass_mₑ": 7.1, "effective_density_of_conduction_states_at_300_K_per_cm3": 4.7e+20, "conduction_bottom_at": "zone-boundary point k = (0.5, 0, 0)", "distance_to_the_next_conduction_band_of_its_spin_eV": 0.0, "distance_to_the_conduction_bottom_of_the_other_spin_eV": 2.19, "hole_mass_mₑ": 13, "hole_masses_by_direction_mₑ": {"along b": 5.2, "along a": 26, "normal to the ab plane": "over 50"}, "hole_density_of_states_mass_mₑ": 9.5, "effective_density_of_valence_states_at_300_K_per_cm3": 7.4e+20, "valence_top_at": "Γ", "distance_to_the_next_valence_band_of_its_spin_eV": 0.0, "distance_to_the_valence_top_of_the_other_spin_eV": 1.63}, "structure": {"cell": {"a": 5.669, "b": 9.817, "c": 9.404, "beta": 93.68}, "sites": [["Ba", "4e", 0.2283, 0.1846, 0.4988], ["Mg", "4e", 0.1938, 0.6014, 0.3106], ["Mn", "4e", 0.3082, 0.611, 0.6888], ["F", "4e", 0.0239, 0.7225, 0.7576], ["F", "4e", 0.1192, 0.5404, 0.1224], ["F", "4e", 0.1265, 0.0459, 0.1326], ["F", "4e", 0.2426, 0.6861, 0.509], ["F", "4e", 0.3698, 0.0583, 0.8753], ["F", "4e", 0.3842, 0.5431, 0.8642], ["F", "4e", 0.469, 0.7182, 0.2537]], "relaxed_in": "r²SCAN+U (U = 1.7 eV on Mn)", "starting_structure": "a calculated one from the Materials Project"}, "ground_state": {"method": "r²SCAN+U", "program": "dft", "energy_above_hull_meV_per_atom": 15, "magnetic_order": "ferromagnetic", "kind_of_order_is_decided_in_this_method": false}, "notes_on_the_results": {"notes": ["Electrons, whose edge lies at the zone-boundary point k = (0.5, 0, 0): 5.44 mₑ along [101], 17.8 along b and 66 at 27° from a, with a harmonic mean of 11.7. Their density-of-states mass, that of one band with both spins which would hold as many carriers as all their valleys do, is 7.06 mₑ. At the edge's own wavevector, the next band of its spin lies 0.10 eV higher. Among the states within 0.1 eV of the edge, that vertical distance falls to zero. The other spin's edge lies about 2.19 eV higher.", "Holes, whose edge lies at Γ: 5.24 mₑ along b, 25.5 along a and 360 normal to the ab plane, with a harmonic mean of 12.9. Their density-of-states mass, that of one band with both spins which would hold as many carriers as all their valleys do, is 9.50 mₑ. At the edge's own wavevector, the next band of its spin lies 0.01 eV lower. Among the states within 0.1 eV of the edge, that vertical distance falls to zero. The other spin's edge lies about 1.63 eV lower.", "The gap of these bands, 1.82 eV, is well under HSE06's, 3.60, but HSE06 can overstate the gaps of such compounds, so either may be the nearer.", "The remaining notes are on the crystal's structure and ground state.", "The magnetic order is undecided, since the lowest states are too close to rank with confidence.", "The gap depends on the order: in r²SCAN+U and on the same k-points, another state, with opposed spins and no net moment, has a gap that is 0.08 eV wider."], "on_the_method": {"known_error": "We have no test on magnets or on bands as narrow as its electrons' and holes', whose masses depend strongly on the functional and the U, and whose real carriers often hop as small polarons."}}, "run_times": {"this_property": ["r²SCAN+U single point with band energies, 8 runs (40 atoms, 84 k-points, spin-polarised): from 37 s (bands at 1 k-point) to 3.9 min (bands at 255 k-points) on 16 vCPUs (AMD EPYC), summing to 18 min.", "BoltzTraP2, band interpolation and Boltzmann transport (40 atoms, 8 bands, 366 irreducible k-points): 6 s on 4 vCPUs (AMD EPYC).", "Together these used 4.8 vCPU-hours."]}}